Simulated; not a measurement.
{"formula": "Ti2Fe2Ir2ZnAl", "space_group": "P-4m2", "property": "a calculation that gave no result", "of": {"calculation": "magnetocrystalline anisotropy", "settings": {"functional": "r2SCAN", "self-consistent": false}}, "method": {"name": "magnetocrystalline anisotropy, for the crystal as relaxed in r²SCAN", "program": "dft"}, "notes": ["The remaining notes are on the crystal's structure and ground state.", "r²SCAN puts the magnetic metals Cr, Fe and Co too low in energy beside many of their compounds, so one that has been made can seem unstable, most of all where that element is among its competing phases.", "r²SCAN can give a metal moments that are too large, or that the real one lacks, and can choose the wrong order."], "caution": "The crystal's structure or ground state is in some doubt; see the notes after the results.", "structure": {"cell": {"a": 4.256, "c": 5.922}, "sites": [["Ti", "1a", 0, 0, 0], ["Ti", "1c", 0.5, 0.5, 0.5], ["Fe", "2g", 0, 0.5, 0.2487], ["Ir", "2g", 0, 0.5, 0.7434], ["Zn", "1b", 0.5, 0.5, 0], ["Al", "1d", 0, 0, 0.5]], "relaxed_in": "r²SCAN", "starting_structure": "a calculated one from the Open Quantum Materials Database"}, "ground_state": {"method": "r²SCAN", "program": "dft", "energy_above_hull_meV_per_atom": 79, "magnetic_order": "ferrimagnetic"}, "notes_on_the_results": {"notes": ["The anisotropy is not settled, since the spins' response to spin–orbit coupling comes out unstable. An unstable response may be the method's fault, or the calculated collinear order may be no minimum.", "The remaining notes are on the crystal's structure and ground state.", "In its magnetic order, a distortion shifts atoms by up to 0.07 Å, which is averaged out in the structure that is given."]}, "run_times": {"this_calculation": ["r²SCAN single point with force-theorem magnetic anisotropy, stopped by an error, 3 runs (16 atoms, 6×6×6 k-mesh, spin-polarised): 4.5 to 6.3 min each on 16 vCPUs (Intel Xeon), summing to 15 min."]}}